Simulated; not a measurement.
{"formula": "Ca8PdAu2", "space_group": "C2/m", "property": "optical response and colour of a metal", "method": {"name": "r²SCAN", "program": "dft", "known_error": "In our tests on 21 metals, its reflectance near 633 nm missed the measured one by 4 percentage points in the median, but by 19 to 28 in copper, TiN and AuAl₂, and in an earlier test by 38 in VN."}, "notes": ["The spectrum is that of independent particles, without local fields or spin–orbit coupling. The free electrons' damping isn't calculated, but taken as 0.1 eV. The transitions between bands are smeared by 0.1 eV, and their lifetimes, which would smooth peaks and dips, are left out.", "A reflectance is a flat surface's at normal incidence, and the colour is that of its mirror reflection in daylight. They and ε are means over polarisations. The film is free-standing and has that mean ε, and the sunlight is AM1.5G. The sphere is far smaller than the wavelength, and a value for a range is a mean over photon energy.", "The lowest plasmon is taken as the first energy at which ε₁ rises through zero with an ε₂ under 2, or under 5 if that zero is sharp. The strongest peak of energy loss can lie far higher. Over 8 eV ε₁ often grazes zero, so the plasmon can be many eV wide, and another zero could have counted. Its energy hasn't been tested against measurement."], "values": {"unscreened_plasma_energy_of_free_electrons_eV": 3.0, "least_unscreened_plasma_energy_over_polarisations_eV": 2.84, "polarisation_of_plasmon_and_onset": "in the direction in which the crystal conducts best", "lowest_plasmon_eV": 10.03, "interband_onset_eV": null, "reflectance_percent": {"450 nm": 48, "550 nm": 62, "633 nm": 63, "650 nm": 63}, "permittivity_at_633_nm": {"ε1": -7.7, "ε2": 9.3}, "interband_ε2": {"0.5 eV": 58, "0.75 eV": 38, "1 eV": 21, "1.25 eV": 16, "1.5 eV": 14, "2 eV": 8.6, "3 eV": 3.7, "5 eV": 4.9}, "plasmonic_quality_−ε1/ε2_at_633_nm": 0.83, "colour_CIELAB": {"L*": 83, "a*": -4, "b*": 11, "C*": 12}, "sunlight_absorbed_by_an_opaque_piece_percent": 37, "daylight_through_a_10_nm_film_percent": 48, "width_of_hyperbolic_range_eV": 0.0, "absorption_of_a_small_sphere_in_water_um2_per_um3": {"400 to 700 nm": 48, "700 to 1350 nm": 7.8}, "mean_interband_ε2_from_800_to_2500_nm": 27}, "structure": {"cell": {"a": 19.086, "b": 4.953, "c": 7.304, "beta": 105.58}, "sites": [["Ca", "4i", 0.0923, 0, 0.4419], ["Ca", "4i", 0.1666, 0, 0.9691], ["Ca", "4i", 0.2889, 0, 0.6768], ["Ca", "4i", 0.4649, 0, 0.1946], ["Pd", "2a", 0, 0, 0], ["Au", "4i", 0.314, 0, 0.2866]], "relaxed_in": "r²SCAN", "starting_structure": "a calculated one from the Alexandria database"}, "ground_state": {"method": "r²SCAN", "program": "dft", "energy_above_hull_meV_per_atom": 72, "magnetic_order": "none"}, "notes_on_the_results": {"notes": ["The free electrons' plasma energy is 3.00 eV (3.2 along b, 3.0 at 32° from c and 2.8 at 17° from a). The plasmon is given for light polarised in the direction in which the crystal conducts best. That polarisation's ε₁ first rises through zero at 3.75 eV, but with an ε₂ of 2.5 that is too damped to count as a plasmon. With such a loss a zero counts only if its width is under a fifth of its energy, and this one's width is 2.46 eV. The lowest zero that is sharp, or has little loss, is the plasmon at 10.03 eV.", "Up to 8 eV, the mean ε₂ of the transitions between bands has a local peak of 4.9 at 5.0 eV. For light polarised in the direction in which the crystal conducts best, the ε₂ of the transitions between bands is already over 1 at 0.3 eV, the lowest energy that is looked at, so no onset is given. A clear window, in which it stays under 1 just above the plasmon, is looked for only where the plasmon lies under 5 eV.", "At 633 nm, depending on the polarisation, the reflectance runs from 57 to 67%, a contrast of 9 points by the unrounded values.", "Between 0.5 and 5 eV, a small sphere of it in water absorbs with its most prominent peak at 3.23 eV, where its cross-section for each volume is 79 μm² per μm³ and ε is −1.6 + 2.9i for the polarisation that absorbs most. The sphere's plasmon needs ε₁ near −3.5 and a small ε₂.", "From 5.78 eV to 6.12 eV, ε₁ is negative for one polarisation and positive for another, and that is the widest of several such stretches. But to count as hyperbolic it has to be larger in size than ε₂ in both, and no such range is 0.05 eV wide. Within that stretch it comes nearest at 5.96 eV, where ε is −0.49 + 3.5i at 5° from c and 0.46 + 3.6i along b."]}, "run_times": {"this_property": ["r²SCAN single point with independent-particle optics (11 atoms, 200 k-points, 100-point k-mesh for the optics, 204 bands, k·p interpolation between the k-points): 77 s on 16 vCPUs (Intel Xeon)."]}}